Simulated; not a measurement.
{"what": "The least recoil energy that knocks O off a surface, as in sputtering and in the ion step of plasma atomic layer etching", "surface": "bare rutile TiO₂(110)", "kick": "It's given to the O atom, 50° from the outward normal, towards one azimuth that was drawn at random from those with no atom straight ahead.", "series": "Other records change the material, its ending, the modifier, its coverage, the kicked atoms or the angle.", "method": "Born–Oppenheimer molecular dynamics in plane-wave PAW DFT, with r²SCAN in VASP, a cutoff of 400 eV and no dipole correction. It has Γ alone, Gaussian smearing of 0.08 eV, whose free energy it follows, and the PAW files H, O and Ti_pv.", "search": "The kicked atoms are given one common velocity, and the rest start still, at 0 K. Velocity Verlet moves them on VASP's forces, with no thermostat and a time step that keeps each move under about 0.1 Å. As bonds stretch, the electrons are solved again from spin-polarised starts, and a lower state is taken. A trial near the threshold then goes back to about where that state became the lower. The energy that it still gains is added to the outward motion of the kicked atoms and their ligands. A trial ends once the leading atom has turned back, or has come clear, with whatever it carries, by 2.5 Å more than the covalent radii's sum and at least 4 Å, or by 0.8 Å less once it's over the whole slab and pulled by under 0.2 eV/Å. One that does neither in 1.6 ps or 700 steps, or that nears the slab's next image, counts as not leaving. One that is clear counts as leaving if it has energy to spare. That is its kinetic energy along the normal, less the binding that remains and the numerical drift of the total energy, of which a hot molecule, or one with atoms that weren't kicked, is charged only its rise's share. The binding comes from the slab and the fragment calculated apart, each neutral and as it stands. Kicks are tried until one that takes it off and one that doesn't lie within 6%. That assumes that a stronger kick never does less, which can fail where the atom runs into others or can take them with it. Where that seemed likely, a weaker kick was tried too.", "limits": "This is one site and one direction, and counts only the first flight. What leaves is taken to be neutral, and the electrons stay in their lowest state that was found. Their total spin is free to change, which a real flight may be too quick for, and would then cost more. There are no vibrations, which would spread the threshold, and no spin–orbit coupling, which would lower it for a heavy open-shell atom. It isn't the ion energy at which sputtering begins, since an ion passes on only part of its energy, and that has to be turned outwards.", "check_against_measurements": "Three thresholds in r²SCAN were checked against electron-beam damage. A threshold's largest part is the energy to free an atom, which was checked by 24 elements' cohesive energies, without zero-point or spin–orbit terms. In r²SCAN those are a mean of 0.36 eV (6%) off, and the differences between elements 0.51 eV (25%), of which 94% have the right sign. The three thresholds meet the marks that were set beforehand, and those differences miss theirs, of 20%. Neither check has a surface of this sort, so it's unchecked.", "slab": "Ti₃₆H₁₂O₇₈, over 115 Å². The slab was cut from the bulk crystal, with 3 trilayers, of which the lowest is held. Its back has split water, which stands in for the crystal below. Binding on this face swings with the number of layers. On the bare slab, split water is bound about 0.1 eV (8%) more strongly than the mean for six and seven layers, and NH₃ within 2% of it. The slab's highest filled level lies in its lower half, about 0.3 eV inside the upper half's gap. Its lattice is r²SCAN+rVV10's, from our DFT code. Its free atoms were relaxed in r²SCAN in VASP, to a largest force of 0.03 eV/Å.", "threshold_in_r²SCAN": {"eV": 10.8, "between_eV": [10.52, 11.1], "found": "as the middle of those two kicks, to within 2.7%", "the_O_leaves_just_above_it_as": "O", "ratio_to_the_frozen_removal_energy": 1.32}, "the_kicked_atoms": {"about": "In r²SCAN, before the kick. Bonds are judged by distance, up to 1.25 times the covalent radii's sum, but none is counted between a compound's cations, and only one for an H on a non-metal. Bader's charges scatter by about 0.1 e between like atoms.", "kicked_mass_Da": 16.0, "depth_of_the_O_under_the_highest_atom_Å": 0.0, "bonds_to_the_rest_Å": {"O–Ti": [1.82, 1.83]}, "Bader_charges_e": {"the_kicked_O": -1.0, "mean_of_the_atoms_that_hold_it": {"Ti": 2.25}}, "the_slab's_gap_on_these_k_points_eV": 2.19}, "frozen_removal_energy": {"about": "The energy to take the kicked atoms far away with every atom frozen, theirs and the slab's, as single points on the r²SCAN structure. The slab and the free atoms are each neutral, and each the lowest that a few starting spins led to. The other methods start from r²SCAN's electronic states, and only rVV10 has long-range dispersion. Nothing relaxes, so it's more than a desorption energy.", "eV": {"r²SCAN": 8.17, "r²SCAN+rVV10": 8.27, "PBEsol": 8.54, "RPBE": 7.58, "HSE06": 8.02}, "the_methods": "agree that it costs energy", "spread_eV": 0.97, "spread_%_of_r²SCAN's": 11.8, "moments_in_r²SCAN_μB": {"free O": 2, "the slab that is left": 0.27}}, "trials_in_r²SCAN": [{"kick_eV": 10.52, "outcome": "the O turned back", "after_fs": 158, "steps_calculated": 81, "highest_rise_Å": 1.8, "gained_by_changes_of_spin_state_eV": 0.03, "drift_of_the_total_energy_%_of_the_kick": 1.1}, {"kick_eV": 11.1, "outcome": "O leaves", "after_fs": 107, "steps_calculated": 61, "highest_rise_Å": 2.93, "kinetic_energy_along_the_normal_eV": 0.26, "binding_that_remains_eV": 0.08, "spare_eV": 0.14, "gained_by_changes_of_spin_state_eV": 0.04, "drift_of_the_total_energy_%_of_the_kick": 0.3}, {"kick_eV": 13.25, "outcome": "O leaves", "after_fs": 65, "steps_calculated": 61, "highest_rise_Å": 2.96, "kinetic_energy_along_the_normal_eV": 1.15, "binding_that_remains_eV": 0.07, "spare_eV": 1.0, "gained_by_changes_of_spin_state_eV": 0.01, "drift_of_the_total_energy_%_of_the_kick": 0.5}, {"kick_eV": 18.27, "outcome": "O leaves", "after_fs": 44, "steps_calculated": 60, "highest_rise_Å": 3.08, "kinetic_energy_along_the_normal_eV": 3.17, "binding_that_remains_eV": 0.07, "spare_eV": 3.08, "gained_by_changes_of_spin_state_eV": 0.03, "drift_of_the_total_energy_%_of_the_kick": 0.1}], "the_slowest_flight_that_left": {"about": "In r²SCAN, after the kick of 11.1 eV. The rise, the kinetic energy and the pull are along the normal, for the centre of mass of the kicked atoms with any ligands that hung on them, less any that have broken away. Their moment is that within the PAW spheres, which hold only part of it.", "columns": ["fs", "rise_Å", "kinetic_energy_eV", "the_cell's_potential_energy_eV", "pull_back_eV_per_Å", "moment_μB"], "rows": [[7.31, 0.52, 3.43, 2.4, 3.74, 0.0], [17.29, 1.03, 1.33, 5.56, 3.01, 0.78], [34.46, 1.52, 0.38, 8.03, 0.5, 1.04], [59.36, 2.04, 0.35, 8.81, 0.12, 1.35], [83.94, 2.51, 0.28, 9.01, 0.1, 1.48]], "hardest_pull_eV_per_Å": 5.1, "at_a_rise_of_Å": 0.84, "as_O_comes_clear": {"angle_from_the_normal_deg": 55, "kinetic_energy_of_its_sideways_motion_eV": 0.52, "kinetic_energy_of_the_slab_eV": 1.52, "largest_move_of_an_atom_of_the_slab_Å": 0.57}}, "least_energy_of_a_particle_that_could_give_the_kick": {"about": "By the kinematics of one elastic head-on collision, from the r²SCAN threshold. They hold only for one direct hit from behind the atom, as by an electron that has crossed a thin foil, and aren't thresholds for a plasma's ions.", "an_ion_eV": {"He": 16.9, "Ne": 11.0, "Ar": 13.2, "Kr": 20.1, "Xe": 27.9}, "an_electron_keV": 73.5}, "tests_of_the_method": {"The frozen removal energy in r²SCAN on a shifted 2×2 mesh": {"eV": 8.26, "difference_eV": 0.08, "difference_%": 1.0}}, "structure": {"about": "In Å, with atoms counted from 0.", "cell": [[10.972, 0.0, 0.0], [3.312, 10.46, 0.0], [0.0, 0.0, 24.1]], "symbols": ["O", "O", "O", "O", "O", "O", "H", "H", "H", "H", "H", "H", "H", "H", "H", "H", "H", "H", "O", "O", "O", "O", "O", "O", "Ti", "Ti", "Ti", "Ti", "Ti", "Ti", "Ti", "Ti", "Ti", "Ti", "Ti", "Ti", "O", "O", "O", "O", "O", "O", "O", "O", "O", "O", "O", "O", "O", "O", "O", "O", "O", "O", "O", "O", "O", "O", "O", "O", "Ti", "Ti", "Ti", "Ti", "Ti", "Ti", "Ti", "Ti", "Ti", "Ti", "Ti", "Ti", "O", "O", "O", "O", "O", "O", "O", "O", "O", "O", "O", "O", "O", "O", "O", "O", "O", "O", "O", "O", "O", "O", "O", "O", "Ti", "Ti", "Ti", "Ti", "Ti", "Ti", "Ti", "Ti", "Ti", "Ti", "Ti", "Ti", "O", "O", "O", "O", "O", "O", "O", "O", "O", "O", "O", "O", "O", "O", "O", "O", "O", "O"], "positions": [[3.415, 10.298, 2.391], [2.484, 1.582, 2.391], [4.865, 3.325, 2.391], [7.245, 5.068, 2.391], [9.626, 6.812, 2.391], [12.007, 8.555, 2.391], [0.693, 0.504, 2.0], [3.074, 2.247, 2.0], [5.455, 3.991, 2.0], [7.835, 5.734, 2.0], [10.216, 7.477, 2.0], [12.597, 9.221, 2.0], [8.581, 3.255, 2.433], [10.962, 4.998, 2.433], [2.371, 6.741, 2.433], [4.751, 8.485, 2.433], [7.132, 10.228, 2.433], [6.201, 1.511, 2.433], [9.057, 2.615, 3.001], [11.438, 4.358, 3.001], [2.846, 6.102, 3.001], [5.227, 7.845, 3.001], [7.608, 9.588, 3.001], [6.676, 0.872, 3.001], [0.0, 0.0, 4.27], [2.381, 1.743, 4.27], [4.761, 3.487, 4.27], [7.142, 5.23, 4.27], [9.523, 6.973, 4.27], [11.903, 8.717, 4.27], [10.247, 3.487, 4.27], [1.656, 5.23, 4.27], [4.037, 6.973, 4.27], [6.417, 8.717, 4.27], [5.486, 0.0, 4.27], [7.867, 1.743, 4.27], [11.413, 1.895, 4.27], [2.822, 3.639, 4.27], [5.202, 5.382, 4.27], [7.583, 7.125, 4.27], [9.964, 8.869, 4.27], [9.032, 0.152, 4.27], [9.082, 5.078, 4.27], [11.463, 6.821, 4.27], [2.871, 8.565, 4.27], [5.252, 10.308, 4.27], [4.321, 1.591, 4.27], [6.701, 3.335, 4.27], [9.057, 2.615, 5.538], [11.438, 4.358, 5.538], [2.846, 6.102, 5.538], [5.227, 7.845, 5.538], [7.608, 9.588, 5.538], [6.676, 0.872, 5.538], [3.334, 10.45, 6.318], [2.403, 1.734, 6.318], [4.783, 3.477, 6.318], [7.164, 5.221, 6.318], [9.545, 6.964, 6.318], [11.926, 8.707, 6.318], [9.095, 2.578, 7.694], [11.476, 4.321, 7.694], [2.885, 6.064, 7.695], [5.265, 7.808, 7.695], [7.646, 9.551, 7.694], [6.714, 0.834, 7.694], [1.24, 0.83, 7.487], [3.621, 2.574, 7.487], [6.001, 4.317, 7.487], [8.382, 6.061, 7.487], [10.763, 7.804, 7.487], [13.143, 9.547, 7.487], [9.503, 4.515, 7.575], [11.884, 6.258, 7.575], [3.292, 8.001, 7.575], [5.673, 9.744, 7.575], [4.741, 1.028, 7.575], [7.122, 2.771, 7.575], [11.025, 2.436, 7.566], [2.434, 4.18, 7.566], [4.814, 5.923, 7.566], [7.195, 7.666, 7.566], [9.576, 9.41, 7.566], [8.644, 0.693, 7.566], [3.329, 10.453, 8.869], [2.398, 1.736, 8.869], [4.779, 3.479, 8.869], [7.16, 5.223, 8.869], [9.54, 6.966, 8.869], [11.921, 8.709, 8.869], [9.077, 2.597, 9.55], [11.457, 4.341, 9.55], [2.866, 6.084, 9.55], [5.247, 7.828, 9.55], [7.628, 9.571, 9.55], [6.696, 0.854, 9.55], [3.332, 10.447, 10.675], [2.401, 1.73, 10.675], [4.782, 3.473, 10.675], [7.162, 5.217, 10.675], [9.543, 6.96, 10.675], [11.924, 8.704, 10.675], [10.266, 3.472, 11.038], [1.675, 5.216, 11.038], [4.056, 6.959, 11.038], [6.436, 8.702, 11.038], [8.817, 10.446, 11.038], [7.885, 1.729, 11.038], [11.461, 1.841, 11.005], [2.87, 3.584, 11.005], [5.251, 5.328, 11.005], [7.631, 7.071, 11.005], [10.012, 8.814, 11.005], [9.081, 0.098, 11.006], [9.071, 5.106, 10.999], [11.451, 6.849, 10.999], [2.86, 8.593, 10.999], [5.241, 10.336, 10.999], [4.309, 1.619, 10.999], [6.69, 3.363, 10.999], [9.073, 2.604, 12.113], [11.454, 4.347, 12.113], [2.863, 6.091, 12.113], [5.244, 7.834, 12.113], [7.624, 9.578, 12.113], [6.693, 0.861, 12.113]], "held_atoms": [0, 1, 2, 3, 4, 5, 6, 7, 8, 9, 10, 11, 12, 13, 14, 15, 16, 17, 18, 19, 20, 21, 22, 23, 24, 25, 26, 27, 28, 29, 30, 31, 32, 33, 34, 35, 36, 37, 38, 39, 40, 41, 42, 43, 44, 45, 46, 47, 48, 49, 50, 51, 52, 53], "kicked_atoms": [120], "direction_of_the_kick": [0.5, 0.58, 0.643], "moves_of_over_0.2_Å_by_the_end_of_the_trial_at_11.1_eV": {"Ti 60": [0.01, 0.03, 0.32], "Ti 62": [0.02, 0.04, -0.21], "Ti 65": [0.02, 0.03, -0.33], "O 90": [0.09, 0.03, 0.38], "O 91": [-0.04, -0.06, 0.33], "Ti 102": [0.4, 0.31, 0.27], "Ti 103": [0.22, 0.17, -0.17], "Ti 107": [-0.29, -0.2, -0.39], "O 108": [-0.05, 0.12, 0.33], "O 114": [0.11, -0.03, 0.5], "O 120": [2.26, 3.62, 2.93], "O 121": [0.28, 0.11, 0.25]}}, "run_times": ["r²SCAN relaxation in VASP (126 atoms): 851 s on 32 vCPUs (AMD EPYC).", "single point in VASP (r²SCAN), 7 runs (125 to 126 atoms): 134 to 1,752 s each on 32 vCPUs (AMD EPYC, Intel Xeon).", "single points of a free atom or molecule in VASP, in several spin states (r²SCAN) (1 atoms): 37 s on 16 vCPUs (AMD EPYC).", "a leg of a r²SCAN trajectory in VASP, 18 runs (126 atoms): 2,371 to 10,408 s each on 32 vCPUs (AMD EPYC, Intel Xeon).", "single points in VASP (r²SCAN, r²SCAN+rVV10, PBEsol, RPBE), 2 runs (125 to 126 atoms): 203 to 852 s each on 32 vCPUs (AMD EPYC, Intel Xeon).", "single points of a free atom or molecule in VASP, in several spin states (r²SCAN, r²SCAN+rVV10, PBEsol, RPBE) (1 atoms): 45 s on 16 vCPUs (AMD EPYC).", "r²SCAN single point in VASP, with Bader's charges by critic2 (126 atoms): 179 s on 32 vCPUs (AMD EPYC).", "single points in VASP (r²SCAN, HSE06), 2 runs (125 to 126 atoms): 1,381 to 3,208 s each on 32 vCPUs (AMD EPYC).", "single points of a free atom or molecule in VASP, in several spin states (r²SCAN, HSE06) (1 atoms): 55 s on 16 vCPUs (AMD EPYC)."]}